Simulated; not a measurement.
{"formula": "Cs3As", "space_group": "P6_3cm", "property": "the band gap in LAK, TASK, mTASK or HLE17, semilocal stand-ins for a hybrid", "method": {"name": "a meta-GGA made for gaps, starting from the crystal as relaxed in r²SCAN+rVV10", "program": "VASP 6.6.1", "settings": {"functional": "LAK"}, "run_in": "LAK", "in_general": "Each meta-GGA is self-consistent on the ground state's structure and magnetic order, without spin–orbit coupling. Against measured gaps, our mean signed errors for s–p semiconductors and for insulators over 4.5 eV were: TASK +0.1 and −0.5 eV, mTASK +0.4 and +0.5, LAK −0.2 and −2.4, HLE17 −0.3 and −1.7, and r²SCAN −0.6 and −2.5. All were low for oxides with empty d shells, and TASK averaged −0.7 in oxides and fluorides. VASP gives the levels, and our own scripts find the band edges. Any check in GPAW calls Libxc through a wrapper of our own for LAK and HLE17, and makes some of its PAW files afresh."}, "structure": {"cell": {"a": 10.652, "c": 11.097}, "sites": [["Cs", "2a", 0, 0, 0], ["Cs", "4b", "1/3", "2/3", 0.1554], ["Cs", "6c", 0.29, 0, 0.2556], ["Cs", "6c", 0.3705, 0, 0.926], ["As", "6c", 0.3271, 0, 0.5894]], "relaxed_in": "r²SCAN+rVV10", "starting_structure": "a measured one from the Crystallography Open Database"}, "values": {"band_gap_in_LAK_in_eV": 0.4, "excess_of_the_least_direct_gap_over_the_band_gap_in_LAK_in_eV": 0.02}, "notes_on_the_results": {"notes": ["Band gap in LAK, by VASP, on the structure that r²SCAN+rVV10 gave: 0.40 eV, indirect, from a point near k = (0.2, 0, 0) to Γ. At their nearest, the two edges' k-points lie 0.14 Å⁻¹ apart. The least direct gap is 0.42 eV, at Γ. Here k is in the reciprocal axes of the conventional cell.", "Band gap in r²SCAN+rVV10 itself, by our DFT code in the ground state: 0.39 eV, indirect, from a point near k = (0.25, 0, 0) to Γ."]}, "run_times": {"this_calculation": ["VASP, LAK ground state and band-edge search (24 atoms, 3×3×3 k-mesh): 18 min on 16 vCPUs (AMD EPYC)."]}}